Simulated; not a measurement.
{"material": "Pt₂Sn₃ on Ge(111)", "family": "metallic compounds on silicon and germanium", "design": {"semiconductor": "Ge", "face": "(111)", "contact": "Pt2Sn3"}, "name": "Pt₂Sn₃ on Ge(111)", "semiconductor": "Ge", "semiconductor_face": "(111)", "contact": "Pt2Sn3", "contact_structure": "relaxed from COD 1522860", "contact_space_group": "P6_3/mmc", "spin": "none, so any magnetic order is left out", "terminating_element": null, "segregated_element": null, "method": "Periodic cells of alternating semiconductor and contact, each with two interfaces and its own orientation of the contact, which takes the strain. The learned potential PET-MAD chose each cell's endings and arrangement. Our DFT code then relaxed all but the semiconductor's middle in r²SCAN (PAW, 480 eV). A barrier joins r²SCAN's Fermi level to the bulk's HSE06 band edges through the electrostatic potential in that middle, with spin–orbit coupling in the valence edge. It and the interface energy are means of the cell's two interfaces. The interface energy is against the bulk semiconductor and the strained contact, whose strain energy is the learned potential's, at the chemical potentials given, which are in the middle of any range that is left free, and against the pure element for any added atoms. That with no reservoir has each cell at the potentials that favour it least, of those that the two crystals allow. A relaxation has settled once its forces are under 0.12 eV/Å and the next step promises under 0.03 eV, or once they are under 0.35 eV/Å and two steps have gained under 0.03 eV.", "check_against_measurements": {"summary": "This method failed its comparison with measurements on such contacts. Against published barriers of 12 compound contacts on Si and Ge, half of them sputtered nitrides and most with one reading, it was 0.30 eV off (root mean square). The difference between two contacts was 0.36 eV off, which is worse than the 0.26 eV of predicting none, and had the right sign in only 7 of 18 pairs that differ by 0.2 eV or more. Three of the nitrides, including the worst miss, had an amorphous layer at the interface, which the calculation lacks, but it fails without them too. SiGe and interface energies are unchecked. So these values are this method's, and aren't known to be a real contact's.", "properties": {}}, "known_limit": "In the comparison with measurements, six of the seven contacts on Ge whose electron barriers were calculated under 0.35 eV measure 0.49 to 0.60 eV. So a low calculated electron barrier on Ge, or a high one for holes, is probably not a real contact's.", "notes": ["with one cell, the barrier is that of the arrangement found, and another search could give a different one", "every interface is clean and at 0 K; the search lets the outer 3 to 4 Å of each crystal mix, which for a reactive metal can take up most or all of the contact, as that may be only 11 Å thick", "the search is short and can miss the lowest arrangement, and the barriers have no image lowering or band bending", "the k-mesh is shifted to leave out the zone's centre, so states at a band's very edge aren't sampled; a negative barrier means that the Fermi level lies in the band, and its size is rough", "VASP supplied the band edges' small steps from the k-mesh to the true extrema, and the spin–orbit shift"], "caution": "Some of these results are doubtful; see the notes after them.", "electron_barrier_eV": 0.68, "hole_barrier_eV": -0.03, "hse06_band_gap_eV": 0.65, "interface_energy_J_per_m2": 0.65, "interface_energy_with_no_reservoir_J_per_m2": 0.82, "values_are": "means over the cells", "cells_without_a_result": 0, "barrier_standard_error_eV": 0.14, "barrier_standard_error_is": "from the 0.14 eV by which such a contact's cells usually scatter", "chemical_potentials_against_the_elements_eV": {"Ge": 0.0, "Pt": -0.73, "Sn": -0.49}, "cells": [{"contact_face": "(0001)", "contact_strains_percent": [6.0, 6.0], "area_angstrom2": 55.8, "formula": "Ge51Pt19Sn26", "electron_barrier_eV": 0.68, "hole_barrier_eV": -0.03, "interface_energy_J_per_m2": 0.65, "rough_electron_barriers_at_the_semiconductors_upper_and_lower_faces_from_the_field_in_its_middle_eV": [0.82, 0.55], "k_mesh": [4, 4, 1], "largest_force_eV_per_angstrom": 0.069, "relaxation_settled": true, "thickest_mixed_layer_angstrom": 0.1, "contact_atoms": 45, "contact_atoms_over_3.6_angstrom_from_the_semiconductors": 30, "structure_from_the_learned_potential": {"lattice_angstrom": [[8.027, 0.0, 0.0], [-4.013, 6.951, 0.0], [-0.946, -2.334, 39.299]], "species": ["Sn", "Sn", "Sn", "Pt", "Pt", "Pt", "Ge", "Sn", "Sn", "Ge", "Ge", "Ge", "Ge", "Ge", "Ge", "Ge", "Ge", "Ge", "Ge", "Ge", "Ge", "Ge", "Ge", "Ge", "Ge", "Ge", "Ge", "Ge", "Ge", "Ge", "Ge", "Ge", "Ge", "Ge", "Ge", "Ge", "Ge", "Ge", "Ge", "Ge", "Ge", "Ge", "Ge", "Ge", "Ge", "Ge", "Ge", "Ge", "Ge", "Ge", "Ge", "Ge", "Ge", "Ge", "Ge", "Ge", "Ge", "Pt", "Ge", "Ge", "Pt", "Pt", "Pt", "Sn", "Sn", "Sn", "Sn", "Sn", "Sn", "Pt", "Pt", "Pt", "Sn", "Sn", "Sn", "Pt", "Pt", "Pt", "Sn", "Sn", "Sn", "Sn", "Sn", "Sn", "Pt", "Pt", "Pt", "Sn", "Sn", "Sn", "Pt", "Pt", "Pt", "Sn", "Sn", "Sn"], "cartesian_positions_angstrom": [[-2.605, 6.988, -12.725], [1.24, 4.78, -12.675], [5.269, 2.218, -12.678], [3.959, 4.713, -12.041], [-0.053, 2.292, -12.0], [-0.062, 6.974, -11.45], [3.005, 6.963, -11.084], [2.544, 2.534, -11.029], [-1.495, 4.48, -11.024], [0.01, 6.958, -8.89], [3.901, 6.959, -8.684], [-1.949, 3.569, -8.54], [2.064, 3.37, -8.53], [5.955, 1.197, -7.816], [2.0, 1.04, -7.799], [0.091, 4.691, -7.794], [4.013, 4.659, -7.775], [2.007, 1.158, -5.325], [0.0, 4.634, -5.325], [6.02, 1.158, -5.325], [4.013, 4.634, -5.325], [4.013, 2.317, -4.506], [2.007, 5.793, -4.506], [0.0, 2.317, -4.506], [-2.007, 5.793, -4.506], [4.013, 2.317, -2.048], [2.007, 5.793, -2.048], [0.0, 2.317, -2.048], [-2.007, 5.793, -2.048], [-2.007, 3.476, -1.229], [-4.013, 6.951, -1.229], [2.007, 3.476, -1.229], [0.0, 6.951, -1.229], [6.02, 3.476, 1.229], [4.013, 6.951, 1.229], [2.007, 3.476, 1.229], [0.0, 6.951, 1.229], [0.0, 4.634, 2.048], [2.007, 1.158, 2.048], [4.013, 4.634, 2.048], [6.02, 1.158, 2.048], [0.0, 4.634, 4.506], [2.007, 1.158, 4.506], [4.013, 4.634, 4.506], [6.02, 1.158, 4.506], [2.007, 5.793, 5.325], [4.013, 2.317, 5.325], [-2.007, 5.793, 5.325], [0.0, 2.317, 5.325], [-1.929, 5.704, 7.783], [0.005, 2.33, 7.779], [3.866, 2.278, 7.784], [2.041, 5.865, 7.855], [5.918, 3.339, 8.574], [-3.856, 6.963, 8.59], [1.924, 3.573, 8.724], [4.004, -0.008, 8.781], [1.392, 4.679, 10.879], [5.417, 2.571, 10.924], [1.165, 0.123, 10.914], [3.83, 0.4, 11.239], [4.34, 4.774, 11.596], [-0.183, 2.173, 11.608], [-0.997, 4.806, 12.173], [6.47, -0.14, 12.19], [2.54, 2.678, 12.184], [3.868, 0.338, 14.074], [4.121, 4.808, 14.288], [-0.092, 2.36, 14.307], [2.598, 2.612, 14.914], [-1.227, 4.893, 14.857], [6.503, 0.096, 14.87], [5.412, 2.129, 16.472], [1.312, 4.754, 16.126], [1.466, -0.184, 16.508], [2.851, 1.974, 17.623], [-1.24, 4.37, 17.603], [6.849, -0.235, 17.621], [4.177, -0.293, 18.481], [0.167, 2.145, 18.431], [4.059, 4.377, 18.431], [2.819, 2.045, 20.341], [-1.251, 4.387, 20.332], [6.863, -0.22, 20.344], [4.139, -0.294, 21.175], [0.131, 2.066, 21.167], [4.094, 4.34, 21.161], [5.58, 2.184, 22.478], [1.536, 4.49, 22.415], [1.581, -0.09, 22.496], [4.359, 0.01, 23.92], [0.344, 2.366, 23.919], [4.432, 4.655, 23.883], [3.022, 2.338, 24.553], [-0.975, 4.646, 24.66], [7.037, 0.001, 24.573]]}, "structure_relaxed_in_r2scan": {"lattice_angstrom": [[8.027, 0.0, 0.0], [-4.013, 6.951, 0.0], [-0.918, -2.326, 39.244]], "species": ["Sn", "Sn", "Sn", "Pt", "Pt", "Pt", "Ge", "Sn", "Sn", "Ge", "Ge", "Ge", "Ge", "Ge", "Ge", "Ge", "Ge", "Ge", "Ge", "Ge", "Ge", "Ge", "Ge", "Ge", "Ge", "Ge", "Ge", "Ge", "Ge", "Ge", "Ge", "Ge", "Ge", "Ge", "Ge", "Ge", "Ge", "Ge", "Ge", "Ge", "Ge", "Ge", "Ge", "Ge", "Ge", "Ge", "Ge", "Ge", "Ge", "Ge", "Ge", "Ge", "Ge", "Ge", "Ge", "Ge", "Ge", "Pt", "Ge", "Ge", "Pt", "Pt", "Pt", "Sn", "Sn", "Sn", "Sn", "Sn", "Sn", "Pt", "Pt", "Pt", "Sn", "Sn", "Sn", "Pt", "Pt", "Pt", "Sn", "Sn", "Sn", "Sn", "Sn", "Sn", "Pt", "Pt", "Pt", "Sn", "Sn", "Sn", "Pt", "Pt", "Pt", "Sn", "Sn", "Sn"], "cartesian_positions_angstrom": [[-2.617, 6.998, -12.682], [1.257, 4.766, -12.629], [5.287, 2.231, -12.648], [3.969, 4.725, -11.999], [-0.032, 2.324, -11.953], [-0.062, 6.982, -11.459], [2.987, 6.973, -11.066], [2.582, 2.501, -11.014], [-1.476, 4.519, -11.003], [0.01, 6.974, -8.89], [3.904, 6.95, -8.669], [-1.956, 3.559, -8.529], [2.038, 3.362, -8.522], [5.954, 1.189, -7.815], [2.004, 1.033, -7.795], [0.074, 4.709, -7.804], [3.994, 4.652, -7.782], [2.007, 1.158, -5.325], [0.0, 4.634, -5.325], [6.02, 1.158, -5.325], [4.013, 4.634, -5.325], [4.013, 2.317, -4.506], [2.007, 5.793, -4.506], [0.0, 2.317, -4.506], [-2.007, 5.793, -4.506], [4.013, 2.317, -2.048], [2.007, 5.793, -2.048], [0.0, 2.317, -2.048], [-2.007, 5.793, -2.048], [-2.007, 3.476, -1.229], [-4.013, 6.951, -1.229], [2.007, 3.476, -1.229], [0.0, 6.951, -1.229], [6.02, 3.476, 1.229], [4.013, 6.951, 1.229], [2.007, 3.476, 1.229], [0.0, 6.951, 1.229], [0.0, 4.634, 2.048], [2.007, 1.158, 2.048], [4.013, 4.634, 2.048], [6.02, 1.158, 2.048], [0.0, 4.634, 4.506], [2.007, 1.158, 4.506], [4.013, 4.634, 4.506], [6.02, 1.158, 4.506], [2.007, 5.793, 5.325], [4.013, 2.317, 5.325], [-2.007, 5.793, 5.325], [0.0, 2.317, 5.325], [-1.914, 5.701, 7.782], [0.027, 2.354, 7.791], [3.856, 2.289, 7.777], [2.048, 5.902, 7.856], [5.912, 3.341, 8.549], [-3.833, 6.98, 8.575], [1.937, 3.614, 8.716], [4.001, 0.013, 8.758], [1.377, 4.67, 10.895], [5.423, 2.532, 10.898], [1.195, 0.104, 10.916], [3.812, 0.364, 11.226], [4.346, 4.74, 11.571], [-0.207, 2.102, 11.606], [-1.02, 4.771, 12.162], [6.464, -0.161, 12.21], [2.534, 2.636, 12.129], [3.877, 0.329, 14.04], [4.136, 4.793, 14.244], [-0.083, 2.335, 14.271], [2.603, 2.614, 14.86], [-1.224, 4.906, 14.843], [6.512, 0.077, 14.879], [5.41, 2.156, 16.427], [1.305, 4.755, 16.118], [1.474, -0.137, 16.465], [2.854, 2.038, 17.611], [-1.234, 4.421, 17.619], [6.882, -0.168, 17.65], [4.186, -0.248, 18.467], [0.16, 2.171, 18.469], [4.082, 4.409, 18.455], [2.819, 2.058, 20.324], [-1.277, 4.414, 20.319], [6.832, -0.192, 20.346], [4.106, -0.289, 21.152], [0.112, 2.105, 21.174], [4.074, 4.363, 21.163], [5.595, 2.211, 22.499], [1.479, 4.464, 22.359], [1.566, -0.122, 22.468], [4.371, -0.05, 23.906], [0.311, 2.305, 23.941], [4.463, 4.566, 23.898], [3.015, 2.297, 24.556], [-0.947, 4.629, 24.757], [7.056, -0.044, 24.573]]}}], "notes_on_the_results": {"notes": ["at hole barriers under 0.02 eV the Fermi level is inside r²SCAN's own valence band, whose holes may hold the barrier up", "the search could add or remove atoms at the chemical potentials given, as if from a reservoir, and the interface energy includes what that gained; had the two crystals been their only source, with pure elements left over, the same cells would give 0.82 J/m², or less if those elements reacted in turn"]}, "run_times": ["structure search with the learned potential PET-MAD (96 atoms): 586 s on 16 vCPUs (AMD EPYC).", "r²SCAN relaxation in our DFT code (96 atoms): 104 s on 16 vCPUs (Intel Xeon).", "r²SCAN single point in our DFT code (96 atoms): 406 s on 16 vCPUs (AMD EPYC)."]}